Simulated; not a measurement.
{"formula": "CeBiOS2", "space_group": "P4/nmm", "property": "a calculation that gave no result", "of": {"calculation": "magnetocrystalline anisotropy", "settings": {"functional": "r2SCAN", "self-consistent": false}}, "method": {"name": "magnetocrystalline anisotropy, for the crystal as relaxed in r²SCAN+rVV10", "program": "dft"}, "notes": ["The remaining notes are on the crystal's structure and ground state.", "r²SCAN leaves the 4f electron of trivalent Ce at the Fermi level, which can make an insulator a metal. A partly filled 4f shell has several states in r²SCAN, and a calculation can end in one that is up to 0.1 eV per atom above the lowest.", "r²SCAN+rVV10 can give a metal moments that are too large, or that the real one lacks, and can choose the wrong order."], "caution": "The crystal's structure or ground state is in some doubt; see the notes after the results.", "structure": {"origin_choice": 2, "cell": {"a": 3.995, "c": 13.593}, "sites": [["Ce", "2c", 0.25, 0.25, 0.0911], ["Bi", "2c", 0.25, 0.25, 0.6253], ["O", "2a", 0.75, 0.25, 0], ["S", "2c", 0.25, 0.25, 0.3855], ["S", "2c", 0.25, 0.25, 0.813]], "relaxed_in": "r²SCAN+rVV10", "starting_structure": "a calculated one from the Materials Project"}, "ground_state": {"method": "r²SCAN+rVV10", "program": "dft", "energy_above_hull_meV_per_atom": 6, "magnetic_order": "ferromagnetic", "kind_of_order_is_decided_in_this_method": false}, "notes_on_the_results": {"notes": ["The anisotropy is not settled, since the spins' response to spin–orbit coupling could not be solved.", "The remaining notes are on the crystal's structure and ground state.", "The magnetic order is undecided, since the lowest states are too close to rank with confidence.", "A distortion to a lower symmetry strains the crystal by up to 0.4%, which is averaged out in the structure that is given."]}, "run_times": {"this_calculation": ["r²SCAN single point with force-theorem magnetic anisotropy, stopped by an error (20 atoms, 108 k-points, spin-polarised): 2.8 min on 16 vCPUs (AMD EPYC)."]}}